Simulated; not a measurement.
{"step": "RuCp2* → Ru(cyclo[CCHCHCHCH])(Cp)* + H*", "abbreviations": {"Cp": "cyclopentadienyl, C5H5"}, "face": "Ru(10-11)", "about": "Part of a network of reactions for the thermal atomic layer deposition of Ru on itself. The slab was cut from the crystal at rev-vdW-DF2's lattice (a = 2.711, c = 4.276 Å), and is 6.5 Å thick, with its lowest 50% of atoms held. In rev-vdW-DF2 its surface energy is 10% above that of the lowest face that was tried, (0001). In rev-vdW-DF2's tests of this slab with Cl, CO and an adatom, a finer k-mesh than the energies' moved an energy of adsorption by up to 0.02 eV (1.0%), a wider cell (where the site was the same) by 0.008 eV (0.4%), and more held layers by 0.09 eV (4.8%), where the percentages are of those energies' mean size.", "method": "Plane-wave PAW DFT in our DFT code. rev-vdW-DF2 made the structures and vibrations, from starts that learned potentials proposed, and r²SCAN+rVV10, optB88-vdW and RPBE are single points on those structures. optB88-vdW is close kin to rev-vdW-DF2, so their agreement shows little, and RPBE has no dispersion, so it binds large fragments too weakly. A star marks what is adsorbed. Each fragment is alone in its cell on a clean face, where a film that grows is crowded and rough. Energies are electronic, with no zero-point energy unless they say so. The slab is Ru96, with its lowest 48 atoms held, in a cell of 1.59 nm² by 25 Å, with a dipole correction. Its k-mesh is 2×2 shifted for structures and 2×2 shifted for energies, which are extrapolated from a Gaussian smearing of 0.2 eV. Each energy had a search for lower electronic states. rev-vdW-DF2's also tested for a magnet, and the other methods have spin only where it found one. Wavenumbers are with the slab held still, so by the reduced mass the stretch of a bond to one of its atoms is too low, by up to about half where that atom is much the lighter. Reactants and products are each at their lowest found, and apart, from runs that aren't among those timed here. For a metal complex that any cycle doses, a whole silane, H2, O2, O3 and N2O, that is only among the forms in which it lands from the gas. Free molecules and solids were relaxed in rev-vdW-DF2 too, in cells and meshes of their own, and each method has one cutoff for them and the slab. Atoms count as bonded within 1.22 times the sum of their covalent radii plus 0.1 Å, and hollows of different stacking aren't told apart.", "search": "The learned potential PET-MAD began 18 scans and 40 guesses with the bonds half made, and refined the lowest, which it also tried at 24 other places. Another learned potential climbed from 32 copies of the lowest tops. DFT tried 3 of the lowest paths, and a lower one may exist. Moves between sites and conformers are taken to be faster than the step. One calculator jumped between all these structures, which is the likely cause of any warning on its trajectory's energy.", "known_errors": ["Against 15 barriers of small molecules on Ru, Rh, Ir and NiAl, derived from measurements (three are those of functionals that match molecular beams, one of them RPBE), the mean absolute error was 0.41 eV (46% of the mean size) in rev-vdW-DF2, 0.50 (55%) in r²SCAN+rVV10, 0.35 (39%) in optB88-vdW and 0.16 (18%) in RPBE. On average rev-vdW-DF2 put the 7 from the gas 0.56 eV (77%) too low, the 5 splittings on the surface 0.29 eV (31%) too low and the 3 recombinations 0.28 eV (22%) too high. In rev-vdW-DF2, 29 differences between them of over 0.2 eV (0.87 on average) were 58% off, and 86% had the right sign. So rev-vdW-DF2 missed our pass mark (0.2 eV and 25%, with differences under 50% off and 85% right in sign). RPBE met it. Trends between faces are barely tested. No measured case had a halogen, a precursor or a large ligand, or was on Mo or a silicide.", "In all 26 whole reactions that were checked against tabulated enthalpies (of metal halides, carbonyls and RuO₄), all four methods put the way from the gaseous precursor to the film too far uphill, by a mean 1.6 to 1.9 eV a molecule (47% to 57% of the mean size). Their spread doesn't show this error, and how it's shared among the steps is unknown.", "A random 162 steps were searched again on PET-MAD alone, about three times as hard and from another seed. In rev-vdW-DF2 its top was over 0.1 eV lower (about 14% of a typical barrier) in 24, and that much higher in 11. Only 10 of the lower ones were converged saddles that lead to the products, and those were at most 0.5 eV lower.", "As a test of the program alone, VASP made r²SCAN+rVV10 single points on the same structures for 1099 steps of smaller fragments without spin. Its barriers differed from our DFT code's by a mean 0.004 eV (0.6% of their mean size), and by at most 0.03."], "outcome": "The top is a saddle that was converged on DFT's forces, with a negative curvature along its mode. DFT relaxations from its two sides gave the structures before and after it. Those could stop at 0.05 eV/Å, so either may be a shelf and no true minimum.", "top_above_the_reactants_eV": {"rev-vdW-DF2": 0.38, "r²SCAN+rVV10": 0.38, "optB88-vdW": 0.46, "RPBE": 0.53, "range": "0.15 eV, 34% of their mean size (0.08 eV without RPBE)"}, "top_above_the_free_molecule_eV": {"rev-vdW-DF2": -0.94, "r²SCAN+rVV10": -1.26, "optB88-vdW": -0.79, "RPBE": 0.84, "range": "2.10 eV, 219% of their mean size (0.47 eV without RPBE)", "signs": "differ, but only by RPBE's"}, "reaction_energy_eV": {"rev-vdW-DF2": -3.0, "r²SCAN+rVV10": -3.18, "optB88-vdW": -2.92, "RPBE": -2.24, "range": "0.94 eV, 33% of their mean size (0.26 eV without RPBE)", "signs": "agree"}, "rates": {"about": "By transition-state theory, at kT/h over the highest in free energy of the top and the two sides, with no tunnelling, diffusion or count of equivalent paths. Where two fragments meet, a constant is per site, and is to be multiplied by both coverages. The adsorbate's atoms vibrate harmonically on a rigid slab, with imaginary modes and those under 50 cm⁻¹ raised to that, which understates the entropy of what is loosely bound.", "°C": [200, 300, 400], "forward": {"rev-vdW-DF2_zero_point_change_to_the_top_eV": -0.18, "rev-vdW-DF2_prefactor_over_the_top_at_300_°C_per_s": "4.5e+12", "log10_rate_constant_per_s": {"rev-vdW-DF2": [10.4, 10.9, 11.2], "r²SCAN+rVV10": [10.5, 10.9, 11.2], "optB88-vdW": [9.6, 10.2, 10.6], "RPBE": [8.9, 9.6, 10.1], "range": [1.6, 1.3, 1.1], "range_without_RPBE": [0.9, 0.7, 0.6]}}, "backward": {"rev-vdW-DF2_zero_point_change_to_the_top_eV": -0.06, "rev-vdW-DF2_prefactor_over_the_top_at_300_°C_per_s": "1.1e+13", "log10_rate_constant_per_s": {"rev-vdW-DF2": [-22.4, -16.1, -11.8], "r²SCAN+rVV10": [-24.3, -17.7, -13.1], "optB88-vdW": [-22.3, -16.1, -11.7], "RPBE": [-15.8, -10.7, -7.1], "range": [8.5, 7.0, 6.0], "range_without_RPBE": [2.0, 1.6, 1.4]}}, "from_the_gas": {"about": "Of an ideal gas that is trapped at every collision, and then either leaves or takes this step, on 15 sites a nm².", "collisions_per_site_and_s_at_10_Pa": [5300.0, 4800.0, 4500.0], "log10_chance_per_collision": {"rev-vdW-DF2": [0.0, 0.0, 0.0], "r²SCAN+rVV10": [0.0, 0.0, 0.0], "optB88-vdW": [0.0, 0.0, 0.0], "RPBE": [-10.9, -9.5, -8.6], "range": [10.9, 9.5, 8.6], "range_without_RPBE": [0.0, 0.0, 0.0]}}}, "in_rev-vdW-DF2": {"apart": {"RuCp2*": "C to 1 Ru (×5)", "Ru(cyclo[CCHCHCHCH])(Cp)*": "Ru to 4 Ru; C to 1 Ru (×4)", "H*": "H to 3 Ru"}, "along_the_path": {"before": {"eV_against_the_top_on_the_structures_mesh": -0.27, "parting_C10–H11_Å": 1.14, "bonded": "C to 2 Ru (×2); C to 1 Ru (×2)"}, "top": {"eV_against_the_top_on_the_structures_mesh": 0.0, "parting_C10–H11_Å": 1.55, "bonded": "C to 2 Ru (×2); H to 1 Ru (×2); C to 1 Ru"}, "after": {"eV_against_the_top_on_the_structures_mesh": -0.7, "parting_C10–H11_Å": 2.74, "bonded": "C to 2 Ru (×2); H to 1 Ru; C to 1 Ru; H to 3 Ru"}}, "at_the_top": {"bonds_to_the_slab_Å": {"C2–Ru(s)": [2.28, 2.31], "H3–Ru(s)": [1.94], "C8–Ru(s)": [2.39], "C10–Ru(s)": [2.1, 2.23], "H11–Ru(s)": [1.68]}, "own_bonds_Å": {"Ru1–C2": 2.22, "C2–H3": 1.16, "Ru1–C4": 2.21, "C2–C4": 1.48, "Ru1–C6": 2.16, "C4–C6": 1.44, "Ru1–C8": 2.2, "C6–C8": 1.45, "Ru1–C10": 2.25, "C2–C10": 1.49, "C8–C10": 1.49, "Ru1–C12": 2.2, "Ru1–C14": 2.19, "C12–C14": 1.43, "Ru1–C16": 2.18, "C14–C16": 1.43, "Ru1–C18": 2.17, "C16–C18": 1.43, "Ru1–C20": 2.19, "C12–C20": 1.43, "C18–C20": 1.44}, "bader_charge_e": -0.25, "bader_charges_e": {"Ru1": 0.64, "C2": -0.3, "C4": -0.16, "C6": -0.09, "C8": -0.18, "C10": -0.3, "C12": -0.1, "C14": -0.1, "C16": -0.1, "C18": -0.1, "C20": -0.1}, "work_function_eV": {"clean": 5.2, "with_it": 4.15}, "d_band_centre_of_the_bonded_atoms_when_clean_eV": -1.38, "largest_move_of_a_slab_atom_Å": 0.12, "wavenumbers_cm-1": "872i 30 36 42 80 93 138 161 211 230 335 362 374 393 404 415 432 492 521 576 579 746 762 763 779 795 805 810 812 814 826 831 877 884 919 986 989 996 1015 1029 1039 1039 1059 1097 1189 1226 1240 1305 1327 1341 1343 1396 1399 1722 2346 3118 3121 3130 3132 3137 3142 3143 3152", "structure_Å": "Ru1 0.00 0.00 3.61; C2 -0.90 -0.43 1.63; H3 -0.55 -1.53 1.66; C4 -1.95 0.02 2.57; H5 -2.78 -0.59 2.93; C6 -1.60 1.34 3.03; H7 -2.21 1.95 3.70; C8 -0.39 1.78 2.37; H9 0.16 2.68 2.62; C10 0.08 0.68 1.47; H11 1.57 0.27 1.48; C12 1.30 -1.63 4.32; H13 1.59 -2.48 3.70; C14 0.13 -1.55 5.15; H15 -0.61 -2.33 5.29; C16 0.12 -0.25 5.77; H17 -0.63 0.12 6.46; C18 1.27 0.47 5.31; H19 1.55 1.48 5.59; C20 2.00 -0.39 4.41; H21 2.92 -0.13 3.88; Ru(s) -0.41 -1.65 -0.27; Ru(s) -2.49 0.08 0.07; Ru(s) -0.70 2.22 0.05; Ru(s) 1.36 0.46 -0.17"}}, "notes": ["RuCp2* is taken as it lands from the gas, with no full bond from its Ru to the slab. A form with one may be much lower, and may be the one in which it lands on another face.", "Whatever has over nine atoms other than H is in a wider cell than the rest. Each energy is taken against its own cell's clean slab.", "In RPBE the reactant lies above the free molecule at this structure, so that method's rates here mean little."], "doubts": ["Some of these results are doubtful; see the notes after them."], "notes_on_the_results": {"doubts": ["Ru(cyclo[CCHCHCHCH])(Cp)* has a ring that lies on the slab, and holds its Ru by only one carbon, so it's well on the way to splitting."]}, "run_times": ["a search for a fragment's poses with the learned potential PET-MAD (117 atoms): 1,243 s on 16 vCPUs (AMD EPYC).", "a search for a step's saddles with the learned potential PET-MAD (117 atoms): 784 s on 16 vCPUs (AMD EPYC).", "rev-vdW-DF2 search for a saddle and its ends in our DFT code, with the learned potential PET-MAD choosing the steps, 2 runs (117 atoms): 967 to 3,220 s each on 16 vCPUs (AMD EPYC, Intel Xeon).", "rev-vdW-DF2 relaxation of a slab in our DFT code (96 atoms): 107 s on 16 vCPUs (Intel Xeon).", "rev-vdW-DF2 single point on a slab in our DFT code, with a search for lower electronic states, 3 runs (96 to 117 atoms): 45 to 494 s each on 16 vCPUs (AMD EPYC, Intel Xeon).", "r²SCAN+rVV10 single point on a slab in our DFT code, with a search for lower electronic states, 2 runs (96 to 117 atoms): 391 to 422 s each on 16 vCPUs (AMD EPYC, Intel Xeon).", "optB88-vdW single point on a slab in our DFT code, with a search for lower electronic states, 2 runs (96 to 117 atoms): 58 to 120 s each on 16 vCPUs (AMD EPYC, Intel Xeon).", "RPBE single point on a slab in our DFT code, with a search for lower electronic states, 2 runs (96 to 117 atoms): 39 to 243 s each on 16 vCPUs (AMD EPYC, Intel Xeon).", "searches for saddles and their ends with a learned potential, and not DFT (117 atoms): 26 s on one shared H100.", "rev-vdW-DF2 force constants of an adsorbate by finite differences in our DFT code, 4 runs (117 atoms): 927 to 3,443 s each on 16 vCPUs (AMD EPYC, Intel Xeon)."]}